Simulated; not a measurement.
{"formula": "Ba2LaTaO6", "space_group": "P2_1/c", "property": "point defect", "of": {"defect": "La on Ba's site"}, "method": {"name": "DD-RSH-CAM supercell at one k-point, with the atoms held where r²SCAN left them after a search in PBEsol, and corrected for its size", "program": "VASP 6.6.1, with our DFT code for the band gap and the permittivities, and pydefect 0.10.1 for the correction"}, "notes": ["Charges from +1 to −1 were calculated, in a supercell of 80 atoms whose images lie 12.2 Å apart. There, at one mean-value k-point, away from Γ, VASP relaxed eleven defect structures with PBEsol, and then, with r²SCAN, the best at each charge that the defect held. A relaxation stops, often at its first step in the second functional, once it is predicted to gain under 4 meV more in the first or 8 meV in the second, and that gain is counted. One that runs out of steps may have up to 50 meV left. The size correction (after Kumagai and Oba) uses a static permittivity of 31 to 47 by axis.", "Only the nearest neighbours are listed, so longer bonds may be left out.", "The remaining notes are on the crystal's structure and ground state.", "In a wide-gap oxide of Ti, V, Nb, Ta, Mo or W, the gap in r²SCAN is typically 0 to 15% below the measured edge of absorption, by our tests."], "caution": "Some of these results are doubtful; see the notes after them.", "structure": {"cell": {"a": 6.165, "b": 6.097, "c": 10.537, "beta": 125.15}, "sites": [["Ba", "4e", 0.2585, 0.0067, 0.752], ["La", "2a", 0, 0, 0], ["Ta", "2d", 0.5, 0, 0.5], ["O", "4e", 0.2029, 0.0045, 0.2737], ["O", "4e", 0.3053, 0.7222, 0.0387], ["O", "4e", 0.3227, 0.2395, 0.5391]], "relaxed_in": "r²SCAN", "starting_structure": "a calculated one from the Materials Project"}, "values": {"host_band_gap_eV": 6.32, "stable_charges": null, "transition_levels": [{"charges": "+1/0", "above_valence_band_eV": null, "below_conduction_band_eV": null}, {"charges": "0/-1", "above_valence_band_eV": null, "below_conduction_band_eV": null}]}, "ground_state": {"method": "r²SCAN", "program": "our DFT code", "energy_above_hull_meV_per_atom": 0, "magnetic_order": "none"}, "notes_on_the_results": {"notes": ["VASP then ran DD-RSH-CAM on four of the defect's structures and on the perfect cell, with the atoms held. Those are the states that were stable in r²SCAN or might become so, with any other spin that lay lowest in PBEsol but that neither of the two could hold, and the hybrid hasn't tested any other charge. The valence-band top is the perfect cell's highest level, moved by r²SCAN's step from its k-point to the true top, and the gap of 6.3 eV is DD-RSH-CAM's by our DFT code. These values leave out spin–orbit coupling, which narrows the ground state's gap by 0.02 eV. DD-RSH-CAM's share of exact exchange falls from 100% at short range to 23% at long range, which is the inverse of the crystal's electronic permittivity, and is half way between at 0.3 Å. Where a band edge is made of d levels whose shell isn't full, DD-RSH-CAM's gap can be far too wide: by 1 to 3 eV in the monoxides from MnO to NiO (Liu et al., 2020, J. Phys.: Condens. Matter 32, 015502). In our tests it is 0.7 eV too wide in TiO₂, whose shell is empty, and in LiCoO₂, whose cobalt has no moment, it is 6.5 eV where HSE06 gives 4.2.", "The study in r²SCAN has these doubts. At a charge of 0 the electron settles on La, whose empty 4f levels r²SCAN puts too low, so that charge's energy and levels aren't settled. The hybrid ran only on its structures, so a level beside a charge of 0 isn't settled here either.", "As the Fermi level rises through the gap, the defect's charge seems to go from +1 to 0, then −1. (+1/0) isn't settled, and came out 5.90 eV above the valence-band top and 0.41 eV below the conduction-band bottom. (0/−1) isn't settled, and came out 6.02 eV above the valence-band top and 0.30 eV below the conduction-band bottom.", "Counting from the valence-band top, the study from r²SCAN's energies, in HSE06's gap of 5.1 eV, has (+1/0) at 4.50 eV. That puts (+1/0) 0.60 eV below HSE06's conduction-band bottom. That study's energy at a charge of 0 isn't plain r²SCAN's, whose self-interaction tends to spread a carrier. The trapped electron's energy is taken from its orbital, as calculated in the same structure without that carrier. Not all of that study's levels are settled.", "At a charge of +1, it has 7 O at 2.49 to 3.15 Å, where Ba had 8 O at 2.70 to 3.21 Å (of which 1 O is now 3.51 Å away). At a charge of 0, with one unpaired electron and 68% of the atoms' spin on one Ta, it has 6 O at 2.51 to 2.58 Å, where Ba had 8 O at 2.70 to 3.21 Å (of which 2 O are now 3.52 to 3.71 Å away), and lies 0.5 Å off the site. At a charge of −1, it has 6 O at 2.52 to 2.63 Å and 1 Ta at 3.00 Å, where Ba had 8 O at 2.70 to 3.21 Å (of which 2 O are now 3.74 to 3.90 Å away), and lies 0.7 Å off the site.", "At a charge of −1, DD-RSH-CAM leaves a force of 0.8 eV/Å, net of any in the perfect cell, on an atom, so that state might gain up to some tenths of an eV by relaxing. With self-interaction taken out, the study in r²SCAN traps an electron 0.60 eV from the conduction-band bottom, at a charge of 0. Methods can differ by half an eV or more on such a carrier, even on one structure.", "Where La has a partly filled d or f shell, its levels are less sure, since its structures and spins come from semilocal functionals, and a hybrid too can misplace such a shell. At a charge of −1 the extra electrons spread widely from each of the search's usual starting structures that settled in PBEsol, whose conduction band lies too low. So four distorted starting structures were relaxed again at a k-point where that band lies 0.16 eV higher. The lowest structure that kept those electrons localised was relaxed in r²SCAN at the usual k-point, and kept them there too.", "No starting structure put a second electron into the first one's distortion, so a state with two may lie lower than any here, which would deepen its level or add one."], "on_the_method": {"known_error": "This sort of defect wasn't checked systematically, but donors' levels deeper than 0.1 eV were 0.4 eV from measured ones on average, and anion vacancies' 0.2 eV."}}, "run_times": {"this_property": ["Our DFT code, r²SCAN DFPT permittivity and Born charges with their ground state (20 atoms, 36 k-points, further k-points of its own for the field's response): 27 s on 16 vCPUs (AMD EPYC).", "Our DFT code, RPA@r²SCAN dielectric matrix at one q-point with its ground state (20 atoms, 2 k-points, 1,351 empty bands, 150 eV screening cutoff): 23 s on 16 vCPUs (AMD EPYC).", "Our DFT code, DD-RSH-CAM single point (20 atoms, 18 k-points): 37 s on 16 vCPUs (AMD EPYC).", "Our DFT code, DD-RSH-CAM's screened stand-in single point with band energies (20 atoms, 18 k-points, bands at 4 k-points): 85 s on 16 vCPUs (AMD EPYC).", "Our DFT code, r²SCAN single point (20 atoms, 36 k-points): 9 s on 4 vCPUs (AMD EPYC).", "Our DFT code, r²SCAN single point (20 atoms, 108 k-points): 12 s on 16 vCPUs (AMD EPYC).", "Our DFT code, HSE06 single point with band energies (20 atoms, 18 k-points, bands at 4 k-points): 1.7 min on 16 vCPUs (AMD EPYC).", "Our DFT code, r²SCAN single point with band energies (20 atoms, 75 k-points, bands at 4 k-points): 13 s on 4 vCPUs (AMD EPYC).", "Our DFT code, r²SCAN DFPT Γ-point phonons, permittivity and Born charges with their ground state (20 atoms, 36 k-points, further k-points of its own for the field's response): 80 s on 16 vCPUs (AMD EPYC).", "pydefect, finite-size charge corrections, 21 runs: 2 to 3 s each on 4 vCPUs, summing to 47 s.", "Its runs, timed or not, include those on the perfect crystal, and the semilocal search for the defect's structures."]}}